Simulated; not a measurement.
{"formula": "Ba3SrMg", "space_group": "Pm-3m", "property": "orbital make-up of the electronic states", "method": {"name": "r²SCAN, with Löwdin's projections of the states", "program": "our DFT code", "known_error": "In our tests on 61 crystals, our DFT code and VASP agreed within 0.05 eV on a centre and 1 point on a share nine times in ten, but another choice of orbitals often changes a share by 10 to 60% of itself, and typically moves a centre by 0.1 eV, or by 0.3 for an early metal's d and 0.7 for a metal's p."}, "notes": ["Our DFT code projects the states on free atoms' orbitals, made orthogonal by Löwdin's method, and our own script averages over energy, so counts and shares are approximate.", "Densities of states are of both spins, and are converged to about 5%, except beside narrow peaks and in dips. Those at the Fermi level are averaged over about 0.1 eV, so beside a steep edge they take in its tail.", "The rest of the states lies in shells that aren't named, such as most elements' outer s, or in no orbital, as between the atoms. Most metals' empty p shells aren't projected on, so their neighbours' counts and shares take in part of that weight.", "The empty d shells of Ba and Sr are projected on for the shares, and not for the counts.", "The d shells of Ba and Sr are wide enough to take in part of the neighbours' states, so their weight at the Fermi level can be too high."], "caution": "The crystal's structure or ground state is in some doubt; see the notes after the results.", "values": {"states_at_the_fermi_level_per_eV_per_atom": 0.94, "mean_states_per_eV_per_atom_in_ranges_from_the_fermi_level": {"−1.5 to 0 eV": 0.91, "−0.3 to 0 eV": 1.21, "0 to 0.3 eV": 0.92, "0 to 1.5 eV": 1.46}, "shares_at_the_fermi_level_percent": {"Ba 5d": 64, "Sr 4d": 15, "the rest": 21}, "states_at_the_fermi_level_per_eV_per_atom_of_its_element": {"Ba 5d": 1.0, "Sr 4d": 0.71}}, "structure": {"cell": {"a": 9.301}, "sites": [["Ba", "1a", 0, 0, 0], ["Ba", "8g", 0.2781, 0.2781, 0.2781], ["Sr", "3d", 0.5, 0, 0], ["Mg", "3c", 0, 0.5, 0.5]], "relaxed_in": "r²SCAN", "starting_structure": "a calculated one from the Alexandria database"}, "ground_state": {"method": "r²SCAN", "program": "our DFT code", "energy_above_hull_meV_per_atom": 85, "magnetic_order": "ferrimagnetic"}, "notes_on_the_results": {"notes": ["The filled shells have no result, since this run didn't finish.", "Within 1.5 eV of the Fermi level the density of states, per eV and atom and averaged over about 0.1 eV, is highest (1.83) at +0.70 eV. Within 1.5 eV of the Fermi level it is lowest (0.53) at −1.15 eV.", "The remaining notes are on the crystal's structure and ground state.", "Another structure of this formula, one from Alexandria in space group C2/m, lies 61 meV per atom below the crystal.", "DFT often gives a metal weak moments that the real one lacks, so this one's may not be real.", "In its magnetic order, a distortion strains the crystal by up to 0.3% and shifts atoms by up to 0.04 Å, which is averaged out in the structure that is given."]}, "run_times": {"this_property": ["Our DFT code, r²SCAN single point with density of states, with its SCF unconverged (60 atoms, 48 k-points, 147-point k-mesh for the density of states, spin-polarised): 33 min on 32 vCPUs (Intel Xeon).", "Our DFT code, r²SCAN single point with density of states (60 atoms, 48 k-points, 147-point k-mesh for the density of states, spin-polarised): 3.6 h on 32 vCPUs (AMD EPYC).", "Together these used 132 vCPU-hours."]}}